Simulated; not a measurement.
{"formula": "Cd(CH4N2S)2(SCN)2", "space_group": "P-1", "property": "Seebeck coefficient against doping and temperature", "of": {"carriers": "holes"}, "method": {"name": "Boltzmann equation at a constant relaxation time, on HSE06's bands with spin–orbit coupling, as our own script fitted them to its levels and r²SCAN's", "program": "The DFT code and BoltzTraP2 26.3.1", "known_error": "In our only tests with gaps over 1 eV in r²SCAN, on three oxides and TiCoSb, whose gaps reach 2.2 eV, it fell short of all 14 measured coefficients, typically by a third. Our checks add no k-points between the lines that a note describes, so a value can occasionally be off by several times what they show, above all where many bands cross near an edge, as in a supercell."}, "notes": ["Each mass is that of one parabolic band with as many holes and the same conductivity or Seebeck coefficient.", "The values without an axis are for grains of all orientations side by side. In so low a symmetry the axes are the conductivity's principal ones, which are found anew at each doping and temperature.", "While one sign of carrier conducts, the coefficient depends on how the relaxation time changes with energy, and not on its length. The second set of values has scattering in proportion to the density of states, which in doped crystals missed measurements by more, nearly always falling short, and sometimes had the wrong sign.", "Doping only moves the Fermi level in the static crystal's bands, which is crude at 10²¹ per cm³. Phonon drag and polarons are left out, and whether the crystal can be so doped or so heated isn't calculated.", "The remaining notes are on the crystal's structure and ground state.", "The gap in r²SCAN+rVV10 is typically 20 to 30% too narrow, by our tests."], "caution": "Some of these results are doubtful; see the notes after them.", "structure": {"cell": {"a": 3.998, "b": 7.496, "c": 10.043, "alpha": 84.97, "beta": 80.49, "gamma": 77.17}, "sites": [["Cd", "1a", 0, 0, 0], ["C", "2i", 0.1022, 0.8257, 0.3099], ["C", "2i", 0.2326, 0.3107, 0.1927], ["N", "2i", 0.0348, 0.0872, 0.7773], ["N", "2i", 0.0279, 0.5462, 0.7868], ["N", "2i", 0.364, 0.216, 0.2959], ["H", "2i", 0.1279, 0.5029, 0.6929], ["H", "2i", 0.1229, 0.4707, 0.8665], ["H", "2i", 0.2489, 0.2432, 0.3921], ["H", "2i", 0.4409, 0.8965, 0.72], ["S", "2i", 0.2825, 0.7063, 0.431], ["S", "2i", 0.3946, 0.2527, 0.0272]], "relaxed_in": "r²SCAN+rVV10", "starting_structure": "a measured one from the Crystallography Open Database"}, "values": {"net_doping_per_cm3": [1e+18, 1e+19, 1e+20, 1e+21], "seebeck_coefficient_microvolt_per_K": {"300 K": [763, 564, 367, 176], "600 K": [838, 640, 442, 246], "900 K": [874, 675, 477, 279]}, "seebeck_coefficient_with_scattering_by_density_of_states_microvolt_per_K": {"300 K": [730, 531, 335, 153], "600 K": [823, 625, 427, 235], "900 K": [869, 670, 472, 276]}, "seebeck_coefficient_by_axis_microvolt_per_K": {"best conducting": {"300 K": [756, 558, 360, 166], "600 K": [827, 628, 430, 235], "900 K": [865, 667, 469, 272]}, "second": {"300 K": [750, 551, 355, 177], "600 K": [849, 650, 452, 258], "900 K": [878, 680, 481, 282]}, "third": {"300 K": [800, 601, 402, 195], "600 K": [845, 646, 448, 251], "900 K": [881, 683, 485, 288]}}, "conductivity_over_relaxation_time_1e18_per_ohm_m_s": {"300 K": [0.0032, 0.032, 0.32, 2.9], "600 K": [0.0026, 0.026, 0.26, 2.5], "900 K": [0.0023, 0.023, 0.23, 2.2]}, "conductivity_over_relaxation_time_by_axis_1e18_per_ohm_m_s": {"best conducting": {"300 K": [0.0046, 0.046, 0.46, 4.1], "600 K": [0.0034, 0.034, 0.34, 3.2], "900 K": [0.0029, 0.029, 0.29, 2.8]}, "second": {"300 K": [0.0032, 0.032, 0.31, 2.7], "600 K": [0.0025, 0.025, 0.25, 2.5], "900 K": [0.0023, 0.023, 0.23, 2.3]}, "third": {"300 K": [0.002, 0.02, 0.2, 2.0], "600 K": [0.0018, 0.018, 0.18, 1.8], "900 K": [0.0017, 0.017, 0.17, 1.6]}}, "fermi_level_below_the_valence_band_top_eV": {"300 K": [-0.17, -0.11, -0.05, 0.01], "600 K": [-0.4, -0.28, -0.16, -0.03], "900 K": [-0.64, -0.46, -0.28, -0.09]}, "conductivity_mass_in_electron_masses": {"300 K": [8.7, 8.7, 8.8, 9.6], "600 K": [11, 11, 11, 11], "900 K": [12, 12, 12, 13]}, "seebeck_mass_in_electron_masses": {"300 K": [8.0, 8.0, 8.0, 7.7], "600 K": [7.2, 7.2, 7.2, 7.1], "900 K": [6.3, 6.3, 6.3, 6.2]}, "highest_power_factor_over_relaxation_time_1e10_W_per_m_K2_s": {"300 K": 9.0, "600 K": 15, "900 K": 17}, "doping_at_that_power_factor_per_cm3": {"300 K": 1e+21, "600 K": 1e+21, "900 K": 1e+21}, "seebeck_coefficient_at_that_power_factor_microvolt_per_K": {"300 K": 176, "600 K": 246, "900 K": 279}, "gap_of_these_bands_eV": 4.64}, "ground_state": {"method": "r²SCAN+rVV10", "program": "dft", "energy_above_hull_meV_per_atom": 86, "magnetic_order": "none"}, "notes_on_the_results": {"notes": ["The holes are so heavy that they may hop rather than move in bands, which the calculation assumes.", "The bands are r²SCAN's, corrected by a fit to HSE06's own levels at 41 k-points. Near the edges the fit misses a point that is left out of it by about 2 meV, on average.", "The bands have a gap of 4.64 eV, against a gap of 3.89 eV in r²SCAN with spin–orbit coupling.", "Within 0.3 eV of their top, the valence bands have maxima at Γ (one valley), at Γ (one valley, 0.06 eV lower), at a point near k = (0.24, 0.17, 0.53) (2 valleys, 0.12 eV lower) and at a point near k = (0.03, 0.4, 0.25) (2 valleys, 0.18 eV lower). Here k is in the reciprocal axes of the conventional cell. Valleys with a barrier of under 15 meV between them count as one. Where two bands cross, the interpolation can make the crossing look like a valley.", "The sums count the calculated bands' states within 1.2 eV of the band edges, with BoltzTraP2's limit on the Fermi function's argument (fd._FD_XMAX) set to 60. For the second set, our script finds the mean squared velocity at each energy in bins of 0.005 meV, on up to eight randomly shifted k-meshes.", "BoltzTraP2 interpolated the bands from 1,611 k-points that symmetry leaves distinct, and misses further points near the edges by about 1 meV. The crystal's lattice planes lie up to 9.9 Å apart, so each k-point near a band edge was put on a line of 16 across the zone, at right angles to those planes. As a check, the sums were repeated with lines of half as many, and with a Fourier series that is smoother from one line to the next, each time with other random shifts. That changes the given tables of Seebeck coefficients and conductivities by 3% or less, with a coefficient's size taken as at least 86 μV/K and at most 500.", "The highest power factor is sought among the dopings of 10¹⁷ to 10²¹ per cm³ that give the coefficient the carriers' own sign, and leave the Fermi level within 0.5 eV of the gap. At 300, 600 and 900 K it is still rising at one of those limits."]}, "run_times": {"this_property": ["r²SCAN single point (23 atoms, 30 k-points): 12 s on 4 vCPUs (AMD EPYC).", "r²SCAN single point (23 atoms, 140 k-points): 12 s on 16 vCPUs (AMD EPYC).", "r²SCAN single point with band energies, 2 runs (23 atoms, 30 k-points): 9 s (bands at 76 k-points) and 11 s (bands at 155 k-points) on 16 vCPUs (AMD EPYC).", "r²SCAN+SOC single point with band energies, 5 runs (23 atoms, 30 k-points): from 13 s (bands at 10 k-points) to 60 s (bands at 110 k-points) on 16 vCPUs (Intel Xeon), summing to 3.0 min.", "Gaussian-process model of a hybrid's correction to the bands, 3 runs: 1 to 3 s each on 4 vCPUs, summing to 6 s.", "HSE06+SOC single point with band energies, 2 runs (23 atoms, 18 k-points, light settings): 81 s (bands at 13 k-points) and 4.4 min (bands at 18 k-points) on 16 vCPUs (Intel Xeon).", "r²SCAN+SOC single point with band energies, 10 runs (23 atoms, 30 k-points): from 43 s to 2.7 min (both of those: bands at 135 k-points) on 16 vCPUs (Intel Xeon), summing to 15 min.", "BoltzTraP2, band interpolation and Boltzmann transport, 3 runs (23 atoms, 12 bands): from 20 s (807 irreducible k-points) to 51 s (1,611 irreducible k-points) on 4 vCPUs (AMD EPYC), summing to 1.8 min.", "BoltzTraP2, band interpolation and search for valleys (23 atoms, 12 bands, 263 irreducible k-points): 4 s on 4 vCPUs (AMD EPYC).", "Together these used 6.6 vCPU-hours."]}}